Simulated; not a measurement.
{"formula": "Lu3Tl5", "space_group": "Cmcm", "property": "Bader charges", "method": {"name": "r²SCAN, with Bader's analysis of the density", "program": "our DFT code", "known_error": "In our tests on over 100 crystals, our DFT code's and VASP's mean charges of an element differed by 0.01 e in the median, and by about 0.3 e at most, in perchlorates, where our DFT code's match a calculation with all the electrons."}, "notes": ["Sites are numbered by element in the order of the structure's list, and are given only where an element's atoms differ by 0.05 e or more.", "A Bader charge is not an oxidation state: in a salt it's usually smaller, and in an alloy it also counts how the atoms share the space.", "Our own script averages the atoms' charges, and gives any maximum of the density on a bond between two like atoms of a non-metal or metalloid to those atoms.", "Electrons between the atoms, as in an electride, count as an atom's unless the density has a maximum there.", "The values leave out spin–orbit coupling."], "caution": "The crystal's structure or ground state is in some doubt; see the notes after the results.", "structure": {"cell": {"a": 9.881, "b": 7.959, "c": 10.384}, "sites": [["Lu", "4c", 0, 0.1025, 0.25], ["Lu", "8e", 0.2904, 0, 0], ["Tl", "4c", 0, 0.4979, 0.25], ["Tl", "8f", 0, 0.2021, 0.534], ["Tl", "8g", 0.224, 0.7873, 0.25]], "relaxed_in": "r²SCAN", "starting_structure": "a calculated one from the Materials Project"}, "values": {"mean_charges_e": {"Lu": 1.52, "Tl": -0.91}, "charges_of_unlike_sites_e": {"Tl1": -0.6, "Tl2": -1.0, "Tl3": -0.98}, "mean_basin_volumes_Å3": {"Lu": 17.6, "Tl": 30.3}}, "ground_state": {"method": "r²SCAN", "program": "our DFT code", "energy_above_hull_meV_per_atom": 13, "magnetic_order": "none"}, "notes_on_the_results": {"notes": ["The remaining notes are on the crystal's structure and ground state.", "Another structure of this formula, one built by analogy with a form of Lu₃Ga₅, in space group Pnma, lies 6 meV per atom below the crystal."]}, "run_times": {"this_property": ["Our DFT code, r²SCAN single point with Bader charges (16 atoms, 240 k-points): 26 s on 16 vCPUs (AMD EPYC)."]}}